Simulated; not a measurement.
{"formula": "CaNiPt", "space_group": "Imma", "property": "relaxed structure and formation energy", "method": {"name": "r²SCAN", "program": "our DFT code", "known_error": "On alloys and other crystals with few anions or none in our tests, it missed measured formation enthalpies by 0.05 eV per atom and volumes by 1.5% on average. Its competing phases and elements may have used any of our builds. Put on one zero, their energies agreed within 0.13 meV per atom in nine of ten, but about one magnetic run in fifty ended in another state."}, "notes": ["A learned potential took the relaxation's first steps, and DFT finished it. No distortion of lower symmetry was looked for, except any that an order of spins or orbitals brings, so the crystal may be unstable against one.", "The values with spin–orbit coupling rest on a further run, with no atom moved. All the others leave it out. In our tests on six compounds, our DFT code and VASP differed by 0.01 eV per atom on average in the coupling's effect on the formation energy.", "The hull is built from a list of measured and predicted phases of these elements, in the same method. Most of those were relaxed by a learned potential and then loosely by DFT, which in a few left the potential's cell as it was.", "In our tests the cohesive energies of 22 transition metals missed by 0.4 eV per atom on average, and a compound carries its elements' errors in proportion.", "The states at the Fermi level are averaged over about 0.1 eV.", "The formation energy is relative to fcc Ca, ferromagnetic fcc Ni and fcc Pt.", "Our list of phases has no other structure of this formula, so none was compared."], "caution": "Some of these results are doubtful; see the notes after them.", "structure": {"cell": {"a": 5.086, "b": 5.436, "c": 7.281}, "sites": [["Ca", "4e", 0, 0.25, 0.6217], ["Ni", "4c", 0.25, 0.25, 0.25], ["Pt", "4a", 0, 0, 0]], "relaxed_in": "r²SCAN", "before_relaxation": {"source": "a calculated one from the Open Quantum Materials Database", "space_group": "Imma", "cell": {"a": 5.141, "b": 5.464, "c": 7.347}, "sites": [["Ca", "4e", 0, 0.25, 0.6224], ["Ni", "4c", 0.25, 0.25, 0.25], ["Pt", "4a", 0, 0, 0]]}}, "values": {"formation_energy_eV_per_atom": -0.665, "energy_above_hull_meV_per_atom": 0, "cohesive_energy_eV_per_atom": 4.8, "band_gap_eV": 0.0, "states_at_fermi_level_per_eV_per_atom": 0.88, "unenhanced_sommerfeld_coefficient_mJ_per_K2_per_mol_of_atoms": 2.08, "density_g_per_cm3": 9.69, "volume_Å3_per_atom": 16.78, "magnetic_order": "none", "list_of_orders": [{"order": "parallel spins (0.3 μB on Ni)", "energy_meV_per_magnetic_atom": -5.7}, {"order": "no moments", "energy_meV_per_magnetic_atom": 0}], "formation_energy_with_spin_orbit_eV_per_atom": -0.653, "band_gap_with_spin_orbit_eV": 0.0, "states_at_fermi_level_with_spin_orbit_per_eV_per_atom": 0.89, "dimensions_of_bonding": 3, "is_polar": false, "nearest_neighbours_Å": {"Ni–Ni": 2.54, "Ni–Pt": 2.6, "Ca–Ni": 2.99}, "neighbours": {"Ca": "6 Ni (2 at 2.99 and 4 at 3.14 Å), 6 Pt (4 at 3.02 and 2 at 3.07 Å) and 4 Ca (2 at 3.16 and 2 at 3.24 Å)", "Ni": "2 Ni at 2.54 Å, 4 Pt at 2.60 Å and 6 Ca (2 at 2.99 and 4 at 3.14 Å) [icosahedron]", "Pt": "4 Ni at 2.60 Å, 2 Pt at 2.72 Å and 6 Ca (4 at 3.02 and 2 at 3.07 Å) [icosahedron]"}, "lowest_mixture_of_other_formulas": [{"formula": "Ca6Ni5Pt7", "space_group": "P-1", "share_of_atoms": 0.667, "formation_energy_eV_per_atom": -0.731, "structure_is_from": "our own calculations"}, {"formula": "Ca3Pt2", "space_group": "R-3", "share_of_atoms": 0.185, "formation_energy_eV_per_atom": -0.911, "structure_is_from": "the Materials Project"}, {"formula": "Ni", "share_of_atoms": 0.148}], "energy_above_that_mixture_meV_per_atom": -10}, "notes_on_the_results": {"notes": ["The relaxed crystal is itself among the listed phases, one from OQMD.", "This is the lowest state found from eight collinear starts. The list's distances and energies, per Ni, are from rougher runs with fewer k-points, on the structure relaxed from parallel spins. The differences below zero are too small for those runs to tell, and the lowest had no final run."]}, "run_times": {"relaxation_and_ground_state": ["The learned potential PET-OMat, first guess at the structure, which DFT may not use (6 atoms): 10 s on 4 vCPUs (Intel Xeon).", "Our DFT code, r²SCAN single point, 7 runs (6 atoms): from 8 s (8×8×8 k-mesh, light settings) to 17 s (8×8×8 k-mesh, spin-polarised, light settings) on 4 vCPUs (AMD EPYC), summing to 93 s.", "Our DFT code, r²SCAN single point, 11 runs (spin-polarised): from 10 s (6 atoms, 8×8×8 k-mesh, light settings) to 65 s (12 atoms, 256 k-points, light settings) on 16 vCPUs (AMD EPYC), summing to 4.0 min.", "Our DFT code, r²SCAN relaxation (6 atoms, 384 k-points, 5 steps): 14 s on 4 vCPUs (AMD EPYC).", "Our DFT code, r²SCAN single point with band energies (6 atoms, 8×8×8 k-mesh, bands at 348 k-points): 8 s on 16 vCPUs (AMD EPYC).", "Our DFT code, r²SCAN single point with density of states (6 atoms, 192 k-points, 1,536-point k-mesh for the density of states): 18 s on 4 vCPUs (AMD EPYC).", "Our DFT code, r²SCAN+SOC single point with density of states (6 atoms, 192 k-points, 1,536-point k-mesh for the density of states): 19 s on 16 vCPUs (AMD EPYC).", "Together these used 80 vCPU-minutes."]}}